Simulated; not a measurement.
{"material": "amorphous Al₅₄Y₃₁Si₁₅ oxide", "nominal_atomic_percent": {"Al": 20.97, "O": 61.17, "Si": 5.83, "Y": 12.04}, "how_its_cells_were_made": "The learned potential PET-MAD-S 1.6 cooled 6 melts of about 101 atoms (starting temperature 3400 to 3900 K) at 74 to 86 K/ps, with its pressure corrected to DFT's, to 45% of their starting temperature, and then to 300 K in a few ps. VASP, in r²SCAN+rVV10 without spin, then relaxed each glass's atoms and volume at 0 K. Springs kept the hot anions from pairing. So fast a quench leaves more disorder than a real glass has, and the composition may really crystallise or unmix.", "cell": "Number 4 of 6. One cell's values scatter about the glass's.", "atoms_in_the_cell": {"Al": 21, "O": 63, "Si": 6, "Y": 13}, "structure": {"method": "A learned potential's quench, last relaxed in r²SCAN+rVV10 by our DFT code.", "cubic_cell_side_angstrom": 10.792, "positions_angstrom": {"Al": [[0.02, 1.0, 9.7], [0.61, 6.21, 4.3], [5.59, 5.56, 8.55], [8.91, 4.89, 2.97], [7.53, 10.56, 9.91], [6.0, 8.48, 7.05], [6.23, 3.12, 5.87], [6.12, 7.83, 10.29], [7.01, 0.7, 7.23], [8.84, 6.09, 10.73], [8.33, 9.53, 5.46], [10.79, 5.69, 8.84], [4.03, 6.42, 6.27], [4.4, 0.61, 6.04], [1.92, 0.78, 1.04], [3.15, 0.75, 8.9], [8.15, 3.86, 8.81], [5.59, 2.54, 9.99], [0.34, 3.34, 0.85], [4.76, 10.51, 0.17], [5.97, 6.14, 4.43]], "O": [[1.55, 2.34, 1.73], [1.71, 6.25, 8.9], [5.15, 4.4, 9.82], [4.01, 10.66, 4.47], [3.65, 0.44, 1.37], [1.18, 4.71, 0.19], [4.99, 2.07, 5.21], [3.27, 7.84, 7.03], [5.54, 9.06, 0.8], [7.38, 2.86, 9.98], [9.43, 1.14, 3.66], [2.44, 9.12, 2.91], [7.44, 4.23, 2.22], [9.95, 3.57, 2.17], [6.02, 0.64, 10.16], [8.48, 0.12, 0.61], [10.75, 1.43, 8.06], [7.83, 6.18, 4.08], [5.59, 2.65, 1.01], [0.95, 8.84, 7.72], [5.65, 6.77, 2.77], [9.36, 4.75, 9.75], [2.2, 8.02, 0.54], [0.31, 2.41, 5.91], [8.25, 9.19, 3.78], [0.01, 7.53, 3.39], [4.16, 4.21, 2.61], [6.87, 1.34, 3.07], [9.63, 8.7, 1.41], [7.73, 8.51, 6.74], [5.5, 7.36, 5.76], [3.78, 10.03, 9.56], [6.2, 4.82, 5.59], [4.55, 6.84, 10.76], [10.14, 4.93, 4.39], [1.34, 6.7, 5.8], [10.02, 9.71, 5.75], [0.37, 10.7, 1.43], [7.53, 8.82, 9.75], [1.4, 0.46, 4.14], [3.94, 2.24, 9.32], [7.2, 5.15, 8.07], [1.89, 5.74, 3.05], [5.6, 7.48, 8.53], [7.17, 6.54, 0.2], [2.98, 0.65, 7.13], [1.93, 9.25, 5.41], [3.93, 5.78, 4.65], [6.42, 2.31, 7.43], [7.66, 0.41, 5.55], [10.13, 7.08, 10.03], [9.13, 3.46, 7.38], [4.11, 5.32, 7.62], [0.76, 3.99, 8.15], [9.28, 6.08, 1.66], [8.19, 0.15, 8.34], [1.75, 0.9, 10.03], [7.81, 2.91, 4.98], [2.37, 3.51, 4.38], [10.31, 10.08, 9.85], [9.81, 6.42, 7.49], [10.15, 2.21, 10.71], [5.6, 10.3, 6.93]], "Si": [[7.96, 1.45, 4.27], [1.74, 8.06, 6.54], [2.56, 10.08, 4.14], [9.88, 10.05, 0.62], [3.07, 4.75, 3.68], [10.65, 2.92, 7.36]], "Y": [[10.47, 9.63, 3.46], [7.78, 7.68, 2.39], [0.47, 2.63, 3.77], [8.49, 5.34, 6.11], [8.04, 2.33, 1.26], [4.7, 1.96, 2.88], [2.76, 4.35, 9.26], [0.82, 0.24, 6.41], [3.02, 7.88, 9.36], [9.47, 8.49, 8.29], [0.62, 6.82, 1.24], [5.67, 4.94, 1.16], [3.91, 7.91, 1.87]]}}, "density": {"method": "The volume that VASP's r²SCAN+rVV10 gave after the learned potential's quench.", "known_error": "It was 4% from the measured density (root mean square) in 45 oxide glasses and dense films.", "g_per_cm3": 3.83}, "thermal_conductivity": {"method": "Calculated by the harmonic theory of Allen and Feldman, in r²SCAN+rVV10 without spin, by our plane-wave PAW DFT code. That relaxed the cell's atoms again at its volume, to 0.003 eV/Å, and found its force constants by perturbation theory, at 500 eV and Γ. They were interpolated to 4×4×4 wavevectors, with the long-ranged forces of the Born charges. A mode's diffusivity sums its couplings to the others by the heat flux, and we gave that sum's delta function a Gaussian's standard deviation of 1.3 meV, which is four spacings of the lower half of the modes. The modes have Bose–Einstein statistics, and the structure is frozen at every temperature. Anharmonicity, the long free paths of sound waves, any electrons' heat and a film's interfaces are left out.", "known_error": "It usually reads low, and it failed its check on films. For about 55 bulk oxide glasses at room temperature, it gave a median 0.8 of the measured value, and 0.65 to 1.1 for eight in ten. About a quarter of those were measured as diffusivities, which we multiplied by our own heat capacities. For 19 oxide and nitride films the median was 0.8 too, but that range was 0.5 to 1.6, and it predicted the changes between one laboratory's films no better than assuming none. In–Zn and In–Ga–Zn oxides read 0.45 to 0.75, and no oxide of Hf or Zr could be checked. Other temperatures are nearly unchecked, and the cold values can be much lower still, as Si₃N₄'s was at 100 K.", "cautions": ["Some of these results are doubtful; see the notes after them."], "at_300_k_w_per_m_k": 0.99, "along_x_y_and_z_at_300_k_w_per_m_k": [1.04, 0.963, 0.966], "by_temperature_w_per_m_k": {"100 K": 0.465, "150 K": 0.669, "200 K": 0.814, "250 K": 0.917, "300 K": 0.99, "400 K": 1.08, "500 K": 1.14, "600 K": 1.17}, "notes_on_the_results": {"cautions": ["In this cell, some interpolated modes away from Γ are imaginary, and are left out."]}}, "dielectric_response": {"method": "Perturbation theory in r²SCAN+rVV10 by our DFT code, on a shifted 2×2×2 mesh, with the ions' part from the harmonic modes at Γ. One soft mode can dominate that part in a cell.", "known_error": "These weren't themselves checked against measurements. In 356 oxide cells both constants were a median 2% above those of a method in VASP, whose static constant erred by about 25% against measured oxides. That one was 1.6 to 1.8 times too high for five of nine films with much La or Zr, and only 0.4 to 0.6 of the four highest measured constants, those of Nb₂O₅, SrTa₂O₆, LaLuO₃ and a bismuth borate.", "electronic_dielectric_constant": 3.11, "static_dielectric_constant": 11.9, "mean_born_charges_e": {"Al": 2.75, "O": -1.97, "Si": 3.18, "Y": 3.65}}, "run_times": ["r²SCAN+rVV10 relaxation, perturbation theory with a field and Allen–Feldman sums in our DFT code (103 atoms): 418 s on 16 vCPUs (AMD EPYC)."]}